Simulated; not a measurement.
{"formula": "Sc3HfCo4", "space_group": "Pmmm", "property": "surface energy and work function", "of": {"face": "(0 1 0)", "terminations": ["ScHfCo2, with Sc2Co2 at 2.22 Å beneath it as cut", "Sc2Co2, with ScHfCo2 at 2.22 Å beneath it as cut"]}, "method": {"name": "r²SCAN on a slab", "program": "dft", "known_error": "In our r²SCAN tests on four faces of Fe and Ni, work functions were 0.25 to 1.0 eV too low, and Fe's mean surface energy matched measurement; other magnets' are untested."}, "notes": ["The slab was started in the crystal's magnetic order, and no other was tried at the face.", "The surface stress is rough: in our test on one face of a metal, it went from 0.8 to 1.9 N/m with the mesh and the thickness.", "The moments are sizes, for each element's outermost atoms, however deep those lie. Each is within a sphere whose radius is about 0.4 of its atom's shortest bond, so a change in that bond at the face changes the value by that alone.", "The slab's two sides differ, so its energy and stress are their means, and any pair of numbers is in the order of the terminations.", "The slab is bare and stoichiometric. A learned potential (PET-OMat) chose its cut and starting positions, from which r²SCAN relaxed it, with its middle held. A reconstruction may have been missed, and no other thickness was tried.", "The values leave out spin–orbit coupling.", "The remaining notes are on the crystal's structure and ground state.", "r²SCAN can give a metal moments that are too large, or that the real one lacks, and can choose the wrong order."], "values": {"mean_surface_energy_J_per_m2": 2.01, "work_function_eV": [4.19, 4.09], "mean_tensile_surface_stress_averaged_over_directions_N_per_m": 1.0, "outer_atoms_move_out_from_slab_middle_A": [{"Sc": 0.01, "Hf": -0.06, "Co": -0.12}, {"Sc": 0.01, "Co": -0.15}], "moment_within_spheres_of_topmost_atoms_μB": [{"Sc": 0.34, "Co": 1.38}, {"Sc": 0.37, "Co": 1.37}], "their_moment_within_spheres_in_the_crystal_μB": [{"Sc": 0.36, "Co": 1.15}, {"Sc": 0.33, "Co": 1.16}]}, "structure": {"cell": {"a": 3.14, "b": 4.447, "c": 8.902}, "sites": [["Sc", "1a", 0, 0, 0], ["Sc", "2r", 0, 0.5, 0.2474], ["Hf", "1c", 0, 0, 0.5], ["Co", "1f", 0.5, 0.5, 0], ["Co", "1h", 0.5, 0.5, 0.5], ["Co", "2s", 0.5, 0, 0.2563]], "relaxed_in": "r²SCAN", "starting_structure": "a calculated one from the Alexandria database", "slab": {"atoms": 24, "thickness_A": 13.3, "surface_cell": {"a": 3.14, "b": 8.9, "gamma": 90.0}}}, "ground_state": {"method": "r²SCAN", "program": "dft", "energy_above_hull_meV_per_atom": 0, "magnetic_order": "ferromagnetic"}, "notes_on_the_results": {"notes": ["The cut breaks 21.5 Sc–Co (2.72 Å), 14.3 Co–Co (3.11 to 3.19 Å), 7.2 Hf–Co (2.72 Å), 7.2 Sc–Hf (3.16 Å) and 7.2 Sc–Sc (3.13 Å) bonds per nm², for the two new faces together."]}, "run_times": {"this_property": ["The learned potential PET-OMat, first guess at the structure, which DFT may not use (8 atoms): 9 s on 4 vCPUs (AMD EPYC).", "The learned potential PET-OMat, screening and relaxations of candidate slabs, 3 runs (at most 96 atoms): from 24 s (1 face) to 2.4 min (12 faces) on 16 vCPUs, summing to 3.3 min.", "r²SCAN relaxation in a fixed cell, 5 runs (spin-polarised, cell with vacuum): from 43 s (16 atoms, 108 k-points, 5 steps) to 12 min (24 atoms, 48 k-points, 7 steps) on 16 vCPUs, summing to 24 min.", "r²SCAN single point, 9 runs (spin-polarised): from 32 s (8 atoms, 1,836 k-points) to 7.1 min (48 atoms, 54 k-points, cell with vacuum) on 16 vCPUs, summing to 25 min.", "Together these used 14 vCPU-hours.", "These runs were for 5 cuts of its faces together."]}}